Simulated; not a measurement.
{"formula": "TaVAl2", "space_group": "I4/mmm", "property": "electric field gradients and quadrupole couplings", "method": {"name": "r²SCAN", "program": "dft", "known_error": "In our tests on 74 crystals, 83 quadrupole couplings of various elements lay typically 10% from the measured ones, and within 25% four times in five, though small ones can be far off."}, "notes": ["The gradients are for atoms at rest. Vzz is the tensor's principal value of largest size. A coupling is the size of eQVzz/h, for the isotope's tabulated quadrupole moment Q (Stone, IAEA, INDC(NDS)-0833, 2021).", "Spin–orbit coupling is left out, which can move the gradients at and beside Ta. In our tests it moved some heavy elements' by next to nothing, and Bi's in Bi₂Se₃ by over half."], "caution": "Some of these results are doubtful; see the notes after them.", "structure": {"cell": {"a": 3.859, "c": 8.242}, "sites": [["Ta", "2a", 0, 0, 0], ["V", "2b", 0, 0, 0.5], ["Al", "4d", 0, 0.5, 0.25]], "relaxed_in": "r²SCAN", "starting_structure": "a calculated one from the Alexandria database"}, "values": {"sites": {"Ta": {"Vzz_1e21_V_per_m2": 12.7, "asymmetry": 0.0, "isotope": "181Ta", "quadrupole_coupling_size_MHz": 975, "highest_NQR_line_MHz": 209}, "V": {"Vzz_1e21_V_per_m2": 4.74, "asymmetry": 0.0, "isotope": "51V", "quadrupole_coupling_size_MHz": 5.96, "highest_NQR_line_MHz": 1.28}, "Al": {"Vzz_1e21_V_per_m2": -2.36, "asymmetry": 0.0, "Vzz_axis": "along c", "isotope": "27Al", "quadrupole_coupling_size_MHz": 8.37, "highest_NQR_line_MHz": 2.51}}}, "ground_state": {"method": "r²SCAN", "program": "dft", "energy_above_hull_meV_per_atom": 74, "magnetic_order": "none"}, "notes_on_the_results": {"notes": ["By Löwdin's projections, Al's p orbital along the axis of Vzz holds 0.94 electrons, and the two across it 0.74 each on average. These counts move charge from anions to cations, so they compare only between sites with like neighbours, and to about 0.03 electron. In our tests such counts followed large changes of a gradient, but not always those of about 10%.", "At Ta and V, a coarser mesh of k-points may change the gradient by up to a quarter, or by 0.04 × 10²¹ V/m² where it is small."]}, "run_times": {"this_property": ["r²SCAN single point with electric field gradients (4 atoms, 16,200 k-points): 11 s on 16 vCPUs (AMD EPYC).", "r²SCAN single point with electric field gradients (4 atoms, 6,615 k-points): 19 s on 4 vCPUs (AMD EPYC).", "r²SCAN single point (4 atoms, 3,456 k-points): 16 s on 4 vCPUs (Intel Xeon).", "Together these used 5.3 vCPU-minutes."]}}